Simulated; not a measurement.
{"formula": "SrVI4", "space_group": "C2/m", "property": "band gap", "method": {"name": "HSE06, without phonons or spin–orbit coupling, but for the values that name the coupling", "program": "dft", "known_error": "In our tests on 44 magnetic insulators of 3d metals, HSE06 missed the measured gap, mostly an edge of absorption, by 0.7 eV on average, and was usually too wide."}, "notes": ["The least direct gap is taken within one spin.", "HSE06's band edges were sought on its k-mesh, at points where the ground state's bands lie at or near their edges, and where its own levels pointed to a narrower gap. So a place that symmetry doesn't fix is usually taken from those bands, and is only rough.", "Excitations within a partly filled d shell can absorb light far below this gap.", "That is with the moments along c, and is only an estimate, since a magnet's band edges may be other states in the two methods.", "Coordinates of k are in the reciprocal axes of the conventional cell.", "The remaining notes are on the crystal's structure and ground state.", "r²SCAN+U+rVV10 can choose the wrong magnetic order, or give one to a crystal that really has none."], "caution": "The crystal's structure or ground state is in some doubt; see the notes after the results.", "values": {"band_gap_eV": 3.75, "gap_type": "indirect", "valence_top_at": "zone-boundary point k = (1, 0, −0.5)", "conduction_bottom_at": "near k = (0.51, 0.21, 0.17)", "least_direct_gap_eV": 3.81, "least_direct_gap_at": "zone-boundary point k = (1, 0, −0.5)", "band_gap_with_spin_orbit_eV": 3.73, "sizes_of_the_largest_moments_within_atomic_spheres_μB": {"V": 2.73}}, "structure": {"cell": {"a": 13.917, "b": 4.347, "c": 7.785, "beta": 101.69}, "sites": [["Sr", "2a", 0, 0, 0], ["V", "2d", 0, 0.5, 0.5], ["I", "4i", 0.1197, 0, 0.4043], ["I", "4i", 0.3691, 0, 0.158]], "relaxed_in": "r²SCAN+U+rVV10 (U = 1 eV on V)", "starting_structure": "a calculated one from the Alexandria database"}, "ground_state": {"method": "r²SCAN+U+rVV10", "program": "dft", "energy_above_hull_meV_per_atom": 49, "band_gap_eV": 2.79, "band_gap_with_spin_orbit_eV": 2.77, "magnetic_order": "ferromagnetic", "kind_of_order_is_decided_in_this_method": false}, "notes_on_the_results": {"notes": ["Both edges belong to the majority spin.", "The gap with spin–orbit coupling is HSE06's, less the 0.02 eV that the coupling takes from the gap in r²SCAN+U+rVV10 on this structure.", "The remaining notes are on the crystal's structure and ground state.", "The magnetic order is undecided, since the lowest states are too close to rank with confidence.", "The gap depends on the order: in r²SCAN+U+rVV10 and on the same k-points, another state, with opposed spins and no net moment, has a gap that is 0.08 eV wider."]}, "run_times": {"this_property": ["HSE06 single point with band energies (6 atoms, 36 k-points, bands at 8 k-points, spin-polarised): 37 s on 16 vCPUs (Intel Xeon)."]}}